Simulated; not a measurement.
{"formula": "La5B4N9", "space_group": "Pbcm", "property": "elastic stiffness", "method": {"name": "r²SCAN, from the stresses under strains of about 1% with the atoms relaxed, at 0 K", "program": "dft", "known_error": "In our tests of r²SCAN on semiconductors and insulators without moments, the bulk modulus was typically 6% from the measured one (167 crystals), and the shear modulus 4%, mostly too high (57)."}, "notes": ["The constants are the independent ones, in Voigt's notation, with x along a and y in the plane of a and b.", "The first three moduli are a polycrystal's, as Hill's means of Reuss's and Voigt's bounds, and they give the sound speeds and the Debye temperature. The hydrostatic bulk modulus is a single crystal's, in the limit of zero pressure. The minimum conductivity is Cahill's estimate of what vibrations alone would carry in the same solid fully disordered, at high temperature, and isn't the crystal's.", "An elastically stable crystal can still have unstable vibrations.", "The remaining notes are on the crystal's structure and ground state.", "The gap in r²SCAN is typically 20 to 30% too narrow, by our tests."], "values": {"bulk_modulus_GPa": 133, "shear_modulus_GPa": 67.5, "young_modulus_GPa": 173, "poisson_ratio": 0.28, "elastically_stable": true, "elastic_constants_GPa": {"C11": 256, "C12": 91.4, "C13": 81.9, "C22": 225, "C23": 74.5, "C33": 227, "C44": 55.1, "C55": 56.8, "C66": 76.7}, "density_g_per_cm3": 6.01, "hydrostatic_bulk_modulus_GPa": 133, "bulk_modulus_bounds_GPa": [133, 134], "shear_modulus_bounds_GPa": [66.6, 68.4], "universal_anisotropy_index": 0.14, "bulk_over_shear_modulus": 1.97, "young_moduli_along_x_y_z_GPa": [206, 182, 190], "linear_compressibilities_along_x_y_z_per_TPa": [2.05, 2.69, 2.78], "longitudinal_sound_speed_km_per_s": 6.09, "transverse_sound_speed_km_per_s": 3.35, "mean_sound_speed_km_per_s": 3.73, "debye_temperature_K": 470, "minimum_lattice_thermal_conductivity_W_per_m_K": 1.3}, "measured": ["Measured on La5B4N9 (orthorhombic): density 6 g/cm³ (single crystal, X-ray density)."], "structure": {"cell": {"a": 9.804, "b": 12.632, "c": 7.704}, "sites": [["La", "4c", 0.0101, 0.25, 0], ["La", "4d", 0.0053, 0.0049, 0.25], ["La", "4d", 0.3602, 0.8218, 0.25], ["La", "8e", 0.3456, 0.0853, 0.0035], ["B", "4d", 0.2441, 0.2588, 0.25], ["B", "4d", 0.4336, 0.5855, 0.25], ["B", "8e", 0.2263, 0.6288, 0.094], ["N", "4d", 0.1541, 0.3533, 0.25], ["N", "4d", 0.16, 0.6758, 0.25], ["N", "4d", 0.1785, 0.1533, 0.25], ["N", "4d", 0.3916, 0.2735, 0.25], ["N", "4d", 0.4669, 0.0022, 0.25], ["N", "8e", 0.1426, 0.5865, 0.5392], ["N", "8e", 0.3758, 0.6205, 0.0832]], "relaxed_in": "r²SCAN", "starting_structure": "a calculated one from the Materials Project"}, "ground_state": {"method": "r²SCAN", "program": "dft", "energy_above_hull_meV_per_atom": 3, "magnetic_order": "none"}, "run_times": {"this_property": ["r²SCAN relaxation in a fixed cell for the elastic constants, 7 runs (72 atoms, 24 k-points): from 39 s (3 steps) to 85 s (6 steps) on 16 vCPUs, summing to 8.0 min."]}}